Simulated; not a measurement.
{"formula": "Fe3Rh3Si2", "space_group": "R3m", "property": "magnetocrystalline anisotropy and orbital moments", "method": {"name": "r²SCAN with spin–orbit coupling, in the projected form, by second variation, summed by tetrahedra", "program": "dft", "known_error": "On 20 ferromagnetic metals in our tests, given their measured structures and orders, it had the measured easy direction for 16 and the anisotropy constant within a factor of two for 10, but another order can reverse its sign. r²SCAN has no unique form for spins that can tilt. On 60 random magnets with small cells, in the DFT code but with smearing, older PAW data and coarser k-meshes, the spin–orbit part in its multicollinear form, which we trust less, differed from the projected form's by a median of 21%, and had the other sign for 6. In the projected form, second variation came within 10% of self-consistent runs for 56 of the 58 of those that had both."}, "notes": ["The anisotropy field is 2K/M, the magnetic hardness is √(K/μ₀M²), and the bound on the energy product is for a coercivity as large as that field.", "The anisotropy is for 0 K, and includes the dipolar energy. We haven't tested the orbital moments against measurements.", "An element's sites are numbered as they come in the structure.", "The remaining notes are on the crystal's structure and ground state.", "r²SCAN puts the magnetic metals Cr, Fe and Co too low in energy beside many of their compounds, so one that has been made can seem unstable, most of all where that element is among its competing phases.", "r²SCAN can give a metal moments that are too large, or that the real one lacks, and can choose the wrong order."], "values": {"anisotropy_constant_MJ_per_m3": 0.19, "anisotropy_energy_meV_per_magnetic_atom": 0.039, "easy_axis": "c", "direction_is_clear_of_the_k_point_error": true, "anisotropy_field_T": 0.38, "magnetic_hardness_parameter": 0.4, "bound_on_the_energy_product_kJ_per_m3": 256, "spin_magnetisation_T": 1.22, "orbital_moments_μB": {"spins along c": {"Fe1": 0.056, "Fe2": 0.029, "Fe3": 0.053, "Rh1": 0.037, "Rh2": 0.026, "Rh3": 0.027}, "spins along a": {"Fe1": 0.058, "Fe2": 0.029, "Fe3": 0.052, "Rh1": 0.031, "Rh2": 0.026, "Rh3": 0.03}}}, "structure": {"cell": {"a": 4.136, "c": 20.348}, "sites": [["Fe", "3a", 0, 0, 0], ["Fe", "3a", 0, 0, 0.1203], ["Fe", "3a", 0, 0, 0.4922], ["Rh", "3a", 0, 0, 0.3684], ["Rh", "3a", 0, 0, 0.62], ["Rh", "3a", 0, 0, 0.8725], ["Si", "3a", 0, 0, 0.2427], ["Si", "3a", 0, 0, 0.7486]], "relaxed_in": "r²SCAN", "starting_structure": "a guess, made by putting other elements into another crystal's structure, and relaxing or resizing it with learned potentials"}, "ground_state": {"method": "r²SCAN", "program": "dft", "energy_above_hull_meV_per_atom": 52, "magnetic_order": "ferromagnetic"}, "notes_on_the_results": {"notes": ["Spin–orbit coupling is added to the collinear state by second variation. In r²SCAN the spin moments within atomic spheres are Fe1 3.24, Fe2 2.38, Fe3 3.18, Rh1 0.67, Rh2 0.60, Rh3 0.57 μB. The magnetic atoms are taken to be those of Fe1, Fe2 and Fe3.", "The easy axis is c. Spins at right angles to it, along a, cost 0.0391 meV per magnetic atom more, so K = 0.187 MJ/m³, to within about 0.043 from the k-points and how they are summed.", "In meV per magnetic atom, the energy along a less that along c is made of +0.0239 from spin–orbit coupling in second variation with smearing, +0.0179 from removing the smearing and −0.0027 from the dipolar fields between the atoms (without a sample's shape). Half the change in each element's spin–orbit energy is Fe +0.0112, Rh +0.0190, Si −0.0016. That splits what two elements cause together equally between them, and would add up to the first part if second order were exact. The shares leave out what removing the smearing adds, so they are at best a rough guide to which element causes the anisotropy.", "Orbital moments are means over a site's atoms, projected on orthogonalised (Löwdin) atomic orbitals, in second variation, and positive where parallel to the atom's spin.", "The dipolar part is summed over the spin density of the run without spin–orbit coupling. It leaves out each atom's field on itself, taking an atom to be all the points that lie nearest to it.", "In its projected form, r²SCAN sees the spin density only along the direction that is being tested, so a tilt of the spins away from that direction has no exchange field.", "The finest k-mesh has 10,584 points. The directions' energies are summed on it by tetrahedra, which have no smearing but converge more slowly with the k-mesh. The density, the spin and orbital moments and the elements' shares have a Gaussian smearing of 0.1 eV. The PAW data and the cutoff, of 561 eV, are the defaults of the DFT code."]}, "run_times": {"this_property": ["r²SCAN single point (8 atoms, 392 k-points, spin-polarised): 89 s on 4 vCPUs (Intel Xeon).", "NumPy and SciPy, dipolar sum over the spin density: 11 s on 4 vCPUs (Intel Xeon).", "r²SCAN single point with force-theorem magnetic anisotropy, continued from the converged state, 3 runs (8 atoms, 392 k-points, spin-polarised): from 4.4 min to 29 min (10,584-point k-mesh for the non-self-consistent bands) on 4 vCPUs (Intel Xeon), summing to 47 min.", "Together these used 3.3 vCPU-hours."]}}